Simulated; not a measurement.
{"formula": "Cs2AgMg2F7", "space_group": "I4/mmm", "property": "Bader charges", "method": {"name": "r²SCAN, with Bader's analysis of the density", "program": "our DFT code", "known_error": "In our tests on over 100 crystals, our DFT code's and VASP's mean charges of an element differed by 0.01 e in the median, and by about 0.3 e at most, in perchlorates, where our DFT code's match a calculation with all the electrons."}, "notes": ["A Bader charge is not an oxidation state: in a salt it's usually smaller, and in an alloy it also counts how the atoms share the space.", "Our own script averages the atoms' charges, and gives any maximum of the density on a bond between two like atoms of a non-metal or metalloid to those atoms.", "The remaining notes are on the crystal's structure and ground state.", "r²SCAN puts Cu's and Ag's filled d levels too high, so such a compound's gap is typically 1 to 2 eV too narrow, and can close."], "values": {"mean_charges_e": {"Cs": 0.9, "Ag": 0.81, "Mg": 1.79, "F": -0.88}, "mean_basin_volumes_Å3": {"Cs": 31.5, "Ag": 19.0, "Mg": 4.5, "F": 13.8}}, "structure": {"cell": {"a": 4.065, "c": 22.686}, "sites": [["Cs", "4e", 0, 0, 0.184], ["Ag", "2a", 0, 0, 0], ["Mg", "4e", 0, 0, 0.4155], ["F", "2b", 0, 0, 0.5], ["F", "4e", 0, 0, 0.3279], ["F", "8g", 0, 0.5, 0.0836]], "relaxed_in": "r²SCAN", "starting_structure": "a calculated one from the Alexandria database"}, "ground_state": {"method": "r²SCAN", "program": "our DFT code", "energy_above_hull_meV_per_atom": 30, "magnetic_order": "none"}, "run_times": {"this_property": ["Our DFT code, r²SCAN single point with Bader charges (12 atoms, 243 k-points): 5 s on 4 vCPUs (AMD EPYC)."]}}